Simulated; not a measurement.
{"formula": "CaMg(AsO4)F", "space_group": "C2/c", "property": "point defect", "of": {"defect": "S on F's site"}, "method": {"name": "HSE06 supercell at one k-point, with the atoms held where r²SCAN left them after a search in PBEsol, and corrected for its size", "program": "VASP 6.6.1, with our DFT code for the band gap and the permittivities, and pydefect 0.10.1 for the correction", "known_error": "Only two deep acceptors' levels were checked, which were 0.06 and 0.13 eV deeper than measured."}, "notes": ["Charges from +3 to −1 were calculated, in a supercell of 80 atoms whose images lie 10.0 Å apart. There, at one mean-value k-point, away from Γ, VASP relaxed twelve defect structures with PBEsol, and then, with r²SCAN, the best at each charge that the defect held. A relaxation stops, often at its first step in the second functional, once it is predicted to gain under 4 meV more in the first or 8 meV in the second, and that gain is counted. One that runs out of steps may have up to 50 meV left. The size correction (after Kumagai and Oba) uses a static permittivity of 7.9 to 15.1 by axis.", "The remaining notes are on the crystal's structure and ground state.", "The gap in r²SCAN is typically 20 to 30% too narrow, by our tests."], "caution": "Some of these results are doubtful; see the notes after them.", "structure": {"cell": {"a": 6.698, "b": 8.944, "c": 7.066, "beta": 113.42}, "sites": [["Ca", "4e", 0, 0.3322, 0.25], ["Mg", "4a", 0, 0, 0], ["As", "4e", 0, 0.6787, 0.25], ["O", "8f", 0.1133, 0.2151, 0.6203], ["O", "8f", 0.179, 0.438, 0.9231], ["F", "4e", 0, 0.0818, 0.25]], "relaxed_in": "r²SCAN", "starting_structure": "a measured one from the Crystallography Open Database"}, "values": {"host_band_gap_eV": 6.32, "stable_charges": [3, 1, 0, -1], "further_charges_may_be_stable": true, "transition_levels": [{"charges": "+3/+1", "above_valence_band_eV": 2.36, "below_conduction_band_eV": 3.96}, {"charges": "+1/0", "above_valence_band_eV": 3.18, "below_conduction_band_eV": 3.13}, {"charges": "0/-1", "above_valence_band_eV": 3.97, "below_conduction_band_eV": 2.35}]}, "ground_state": {"method": "r²SCAN", "program": "our DFT code", "energy_above_hull_meV_per_atom": 0, "magnetic_order": "none"}, "notes_on_the_results": {"notes": ["VASP then ran HSE06 on five of the defect's structures and on the perfect cell, with the atoms held. Those are the states that were stable in r²SCAN or might become so, and the hybrid hasn't tested any other charge. The valence-band top is the perfect cell's highest level, moved by r²SCAN's step from its k-point to the true top, and the gap of 6.3 eV is HSE06's by our DFT code.", "As the Fermi level rises through the gap, the defect's charge goes from +3 to +1, then 0, then −1. (+3/+1) lies 2.36 eV above the valence-band top and 3.96 eV below the conduction-band bottom. It takes more than one electron at once (negative U), and there the charge +2 lies 0.54 eV higher. (+1/0) lies 3.18 eV above the valence-band top and 3.13 eV below the conduction-band bottom. (0/−1) lies 3.97 eV above the valence-band top and 2.35 eV below the conduction-band bottom.", "Counting from the valence-band top, the study from r²SCAN's energies, in the same gap, has (+3/+1) at 2.28 eV; (+1/0) at 2.95 eV; (0/−1) at 3.97 eV.", "At a charge of −1, it has 2 Mg at 2.19 Å and 1 Ca at 2.41 Å, where F had 2 Mg at 1.91 Å and 1 Ca at 2.24 Å. At a charge of 0, with one unpaired electron and 77% of the atoms' spin on one S, it has 2 Mg at 2.24 to 2.28 Å and 1 Ca at 2.52 Å, where F had 2 Mg at 1.91 Å and 1 Ca at 2.24 Å, and one Ca atom has moved 0.8 Å off its site. At a charge of +1, it has 1 O at 1.73 Å, where F had 2 Mg at 1.91 Å and 1 Ca at 2.24 Å (of which 1 Ca is now 2.56 Å away and 2 Mg are now 2.26 to 2.44 Å away), and lies 0.6 Å off the site. At a charge of +3, it has 2 O at 1.57 to 1.78 Å, where F had 2 Mg at 1.91 Å and 1 Ca at 2.24 Å (of which 1 Ca is now 3.07 Å away and 2 Mg are now 2.52 to 2.99 Å away), and lies 1.7 Å off the site, and one As atom has moved 1.0 Å away from the defect's site.", "No charge more positive than +3 was calculated, though it may reach one, so a level may be missing. Only the nearest neighbours are listed, so longer bonds may be left out.", "HSE06 often makes so wide a gap too narrow, by a few tenths of an eV or, in the widest, by over 2 eV, so levels may lie further from one edge or both than is given, and one just inside the true gap may be missed."]}, "run_times": {"this_property": ["Our DFT code, r²SCAN single point (16 atoms, 48 k-points): 9 s on 4 vCPUs (AMD EPYC).", "Our DFT code, HSE06 single point (16 atoms, 30 k-points): 32 s on 16 vCPUs (AMD EPYC).", "Our DFT code, r²SCAN single point with band energies (16 atoms, 120 k-points, bands at 4 k-points): 16 s on 4 vCPUs (AMD EPYC).", "Our DFT code, r²SCAN DFPT Γ-point phonons, permittivity and Born charges with their ground state (16 atoms, 48 k-points, further k-points of its own for the field's response): 23 s on 16 vCPUs (AMD EPYC).", "pydefect, finite-size charge corrections, 17 runs: 2 to 3 s each on 4 vCPUs, summing to 35 s.", "Its runs, timed or not, include those on the perfect crystal, and the semilocal search for the defect's structures."]}}